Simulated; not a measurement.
{"formula": "Sc2Al3Ge", "space_group": "R-3m", "property": "electric field gradients and quadrupole couplings", "method": {"name": "r²SCAN", "program": "dft", "known_error": "In our tests on 74 crystals, 83 quadrupole couplings of various elements lay typically 10% from the measured ones, and within 25% four times in five, though small ones can be far off."}, "notes": ["The gradients are for atoms at rest. Vzz is the tensor's principal value of largest size. A coupling is the size of eQVzz/h, for the isotope's tabulated quadrupole moment Q (Stone, IAEA, INDC(NDS)-0833, 2021)."], "caution": "Some of these results are doubtful; see the notes after them.", "structure": {"cell": {"a": 5.31, "c": 12.982}, "sites": [["Sc", "6c", 0, 0, 0.3775], ["Al", "9d", 0.5, 0, 0.5], ["Ge", "3a", 0, 0, 0]], "relaxed_in": "r²SCAN", "starting_structure": "a calculated one from the Alexandria database"}, "values": {"sites": {"Sc": {"Vzz_1e21_V_per_m2": 0.05, "asymmetry": 0.0, "isotope": "45Sc", "quadrupole_coupling_size_MHz": 0.261, "highest_NQR_line_MHz": 0.056}, "Al": {"Vzz_1e21_V_per_m2": 1.85, "asymmetry": 0.46, "Vzz_axis": "towards a neighbouring Ge", "isotope": "27Al", "quadrupole_coupling_size_MHz": 6.55, "highest_NQR_line_MHz": 1.89}, "Ge": {"Vzz_1e21_V_per_m2": 0.07, "asymmetry": 0.0, "isotope": "73Ge", "quadrupole_coupling_size_MHz": 0.351, "highest_NQR_line_MHz": 0.058}}}, "ground_state": {"method": "r²SCAN", "program": "dft", "energy_above_hull_meV_per_atom": 96, "magnetic_order": "none"}, "notes_on_the_results": {"notes": ["By Löwdin's projections, Al's p orbital along the axis of Vzz holds 0.67 electrons, and the two across it 0.86 each on average. These counts move charge from anions to cations, so they compare only between sites with like neighbours, and to about 0.03 electron. In our tests an imbalance of under 0.2 electron followed the gradient poorly.", "At Sc and Ge, a coarser mesh of k-points may change the gradient by up to a quarter, or by 0.04 × 10²¹ V/m² where it is small."]}, "run_times": {"this_property": ["r²SCAN single point with electric field gradients (6 atoms, 16×16×16 k-mesh): 6 s on 16 vCPUs (AMD EPYC).", "r²SCAN single point with electric field gradients (6 atoms, 12×12×12 k-mesh): 9 s on 4 vCPUs (AMD EPYC).", "r²SCAN single point (6 atoms, 1,024 k-points): 8 s on 4 vCPUs (AMD EPYC).", "Together these used 2.7 vCPU-minutes."]}}